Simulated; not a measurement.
{"material": "amorphous Ti₄₆Ta₃₄Al₂₀ oxide", "family": "optical oxide films and glasses", "design": {"base": "Ti", "second": "Al", "second_percent": 20, "third": "Ta", "third_percent": 34, "fourth": null, "fourth_percent": 0}, "nominal_atomic_percent": {"Al": 6.51, "O": 67.43, "Ta": 11.07, "Ti": 14.98}, "method": "The learned potential PET-MAD-S 1.6 cooled 6 melts of about 102 atoms (starting temperature 3800 to 4400 K) at 83 to 96 K/ps, with its pressure corrected to DFT's, to 45% of their starting temperature, and then to 300 K in a few ps. r²SCAN+rVV10 then relaxed each glass's atoms and volume at 0 K. Springs kept the hot anions from pairing. So fast a quench leaves more disorder than a real glass has, and the composition may really crystallise or unmix. VASP then calculated the cells in r²SCAN+rVV10 at one k-point, without spin. A cell counts as relaxed if no force is over 0.15 eV/Å. A learned potential proposes how the ions follow a strain or a field, and directions in which it slides are pinned. That can leave one cell's modulus a fifth too high. The moduli are Voigt's averages, an upper bound. Neighbours are counted within 1.32 times the cation's usual distance to its three nearest anions, and their means are over the cations. The mean bond length averages each kind of bond's median. The formation energy is from the elements' crystals and molecules, whose runs had their own cutoff and k-meshes, with no correction. The electrons' responses are plain r²SCAN's. The spectrum is of independent electrons on a finer mesh, with the empty bands raised by HSE06's shift. Tauc's line is fitted where α is 30,000 to 200,000 per cm, and no gap is given where it ends well below the cells' lowest transitions. The index is at 633 nm, from ε∞ in a finite field, with that spectrum's dispersion.", "check_against_measurements": {"summary": "Against measurements on dense films and bulk glasses of oxides and oxynitrides, this method's mean error, and its root-mean-square error in a change, were: density 1% low and 5% (45 cases); Young's modulus 18% low and 21% (29 cases); index 1% high and 3% (34 cases); dielectric constant κ 3% low and 37% (76 cases); Tauc gap 13% low and 23% (31 cases, and 1 with no value). Over amorphous materials of all sorts, they were 1% high and 2% for 50 bond lengths, and 1% high and 13% for 53 coordination numbers. No formation energy or thermal conductivity was compared.", "properties": {"density": {"bar": "met", "least_change_taken_as_resolved": "12%"}, "Young's modulus": {"bar": "missed, with an error in a change of 21% (23% among films), against a bar of 11% and 64% for predicting no change", "least_change_taken_as_resolved": "26%"}, "refractive index": {"bar": "missed, with an error in a change of 4.1% among films, against a bar of 3.5% and 19% for predicting no change", "least_change_taken_as_resolved": "7%"}, "dielectric constant κ": {"bar": "missed, with an error in a change of 37% (45% among films), against a bar of 15% and 90% for predicting no change", "least_change_taken_as_resolved": "57%"}, "Tauc gap": {"bar": "missed, with an error in a change of 23%, against a bar of 9% and 39% for predicting no change", "least_change_taken_as_resolved": "26%"}, "mean bond length": {"bar": "missed, with an error in a change of 2.7% among films, against a bar of 2% and 22% for predicting no change", "least_change_taken_as_resolved": "4%"}, "mean coordination number": {"bar": "missed, with an error in a change of 13% (15% among films), against a bar of 10% and 69% for predicting no change", "least_change_taken_as_resolved": "17%"}}}, "density_g_per_cm3": {"mean": 5.282, "standard_error": 0.046, "cells": 6}, "youngs_modulus_gpa": {"mean": 99.715, "standard_error": 4.342, "cells": 6}, "refractive_index": {"mean": 2.13, "standard_error": 0.017, "cells": 4}, "static_dielectric_constant": {"mean": 19.193, "standard_error": 0.566, "cells": 4}, "tauc_gap_ev": {"mean": 4.23, "standard_error": 0.059, "cells": 4}, "mean_coordination": {"mean": 5.322, "standard_error": 0.018, "cells": 6}, "mean_bond_length_angstrom": {"mean": 1.92, "standard_error": 0.005, "cells": 6}, "formation_energy_ev_per_atom": {"mean": -3.154, "standard_error": 0.005, "cells": 6}, "reuss_lower_bound_on_youngs_modulus_gpa": 88.47, "neighbours": {"Al": {"O": {"number": 4.45, "median_distance_angstrom": 1.796}}, "O": {"Al": {"number": 0.432, "median_distance_angstrom": 1.796}, "Ta": {"number": 0.944, "median_distance_angstrom": 1.959}, "Ti": {"number": 1.194, "median_distance_angstrom": 1.936}}, "Ta": {"O": {"number": 5.721, "median_distance_angstrom": 1.959}}, "Ti": {"O": {"number": 5.407, "median_distance_angstrom": 1.936}}}, "spectrum": {"note": "Near and below the gap it includes the defect states that so fast a quench leaves.", "photon_energy_ev": [3.2, 3.7, 4.2, 4.7, 5.2, 5.7, 6.2, 6.7, 7.2], "epsilon_2": [0.0, 0.008, 0.036, 0.617, 2.324, 4.066, 4.753, 5.036, 5.002]}, "notes_on_the_results": {"remarks": ["HSE06's highest filled and lowest empty levels at Γ, which may be a defect's, lie 4.35, 4.30, 3.90, 3.41 eV apart in the cells. It puts the six levels on each side of the gap 1.21 eV further apart, on average, than r²SCAN does.", "Tauc's line is fitted to the cells' mean r²SCAN spectrum of independent electrons, raised by that much, where α is 30,000 to 200,000 cm⁻¹. α first reaches 10,000 cm⁻¹ at 4.40 eV and 100,000 cm⁻¹ at 4.90 eV.", "The cells' own indices are 2.111, 2.116, 2.114, 2.180, and those cells' mean density is 5.281 g/cm³."]}, "run_times": ["melt and quench on the learned potential PET-MAD-S 1.6 (with VASP's single points, to correct its pressure), 6 runs (101 to 104 atoms): 6,769 to 15,631 s each on 4 vCPUs (AMD EPYC).", "r²SCAN+rVV10 relaxation in VASP, 6 runs (101 to 104 atoms): 433 to 2,782 s each on 16 vCPUs (AMD EPYC).", "r²SCAN response to a field in VASP, 4 runs (101 to 102 atoms): 918 to 2,012 s each on 16 vCPUs (AMD EPYC, Intel Xeon).", "r²SCAN+rVV10 force constants in VASP, 4 runs (101 to 102 atoms): 611 to 878 s each on 16 vCPUs (AMD EPYC).", "r²SCAN+rVV10 elastic constants in VASP, 6 runs (101 to 104 atoms): 1,100 to 2,607 s each on 16 vCPUs (AMD EPYC, Intel Xeon).", "HSE06 levels in VASP, 4 runs (101 to 102 atoms): 134 to 275 s each on 16 vCPUs (AMD EPYC, Intel Xeon).", "r²SCAN optical spectrum in VASP, 4 runs (101 to 102 atoms): 748 to 884 s each on 16 vCPUs (AMD EPYC)."]}